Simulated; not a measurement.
{"formula": "NaNbSe2", "space_group": "P6_3/mmc", "property": "Bader charges", "method": {"name": "r²SCAN, with Bader's analysis of the density", "program": "our DFT code", "known_error": "In our tests on over 100 crystals, our DFT code's and VASP's mean charges of an element differed by 0.01 e in the median, and by about 0.3 e at most, in perchlorates, where our DFT code's match a calculation with all the electrons."}, "notes": ["A Bader charge is not an oxidation state: in a salt it's usually smaller, and in an alloy it also counts how the atoms share the space.", "Our own script averages the atoms' charges, and gives any maximum of the density on a bond between two like atoms of a non-metal or metalloid to those atoms."], "values": {"mean_charges_e": {"Na": 0.84, "Nb": 1.37, "Se": -1.11}, "mean_basin_volumes_Å3": {"Na": 9.1, "Nb": 15.1, "Se": 28.8}}, "structure": {"cell": {"a": 3.565, "c": 14.838}, "sites": [["Na", "2a", 0, 0, 0], ["Nb", "2b", 0, 0, 0.25], ["Se", "4f", "1/3", "2/3", 0.1395]], "relaxed_in": "r²SCAN", "starting_structure": "a calculated one from the Materials Project"}, "ground_state": {"method": "r²SCAN", "program": "our DFT code", "energy_above_hull_meV_per_atom": 0, "magnetic_order": "none"}, "notes_on_the_results": {"notes": ["The remaining notes are on the crystal's structure and ground state.", "At its size, the gap in r²SCAN is typically 20 to 40% too narrow, by our tests, and can be under half the real one."]}, "run_times": {"this_property": ["Our DFT code, r²SCAN single point with Bader charges (8 atoms, 363 k-points): 10 s on 4 vCPUs (AMD EPYC)."]}}